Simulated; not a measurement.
{"material": "amorphous SiO₂/largely crystalline HfO₂ with an oxide layer of 75% Mg and 25% Y", "family": "dipole layers between amorphous silica and largely crystalline hafnia", "design": {"dopant": "Mg", "codopant": "Y", "share": 25}, "added_cations_1e14_per_cm2": {"Mg": 5.44, "Y": 1.81}, "method": "Learned potentials made this structure. NEP89 quenched the two films, and PET-MAD relaxed them, and then, with every mass set to 25 u, melted the middle of the stack at 5000 K, held it at 3200 K for 4.5 ps, cooled it to 1400 K in 9 ps and then to 100 K, and relaxed it. r²SCAN at 500 eV (PAW, Γ point, dipole correction) then relaxed it for up to 12 steps, towards 0.12 eV/Å. Atoms tagged 0 stayed where the potentials put them, and those tagged 2 moved as one body. The undoped stacks' and crystalline oxides' values were calculated beforehand in the DFT code, with the same PAW files. A threshold shift is the vacuum step of a blank, which is the same stack with a layer of HfO₂, less this stack's.", "check_against_measurements": "This method missed its check: for six elements, differences between mean shifts were 0.32 V off, where 0.25 was allowed and predicting no change gives 0.44. That supports a large change's direction, and not its size. The other quantities are unchecked. Measured with Y alone, in other stacks: −0.14 V for 0.1 nm of its oxide, and −0.22 V for 0.7 nm (Zheng et al., IEEE Transactions on Electron Devices, 2022).", "limits": "There is no silicon channel, gate metal or fixed charge, and the layer was put at the interface by hand. The potentials have no explicit long-range electrostatics. PET-MAD's energies favour large dipoles more than r²SCAN's do, so it probably exaggerates differences between layers. The slab's free faces can set its gap. The melt's height is fixed by an assumed volume for each oxide, which the added thickness mostly repeats.", "note": "This is one small glass. Its step scatters from glass to glass by 0.6 to 1.2 V, depending on the layer, so only the mean of many is a prediction. A state's shares are as the DFT code divides it among the atoms, and another division would give other shares.", "zero_of_the_shifts": "The blank only adds HfO₂ to HfO₂, which should shift nothing, yet its vacuum step lies 0.26 ± 0.05 V from that of the stack with no layer, for an unknown cause. So the zero of these shifts is unsure by about that much, and those from the blank were mostly more negative than the measured ones.", "threshold_shift_of_all_cells_V": {"mean": -0.3, "standard_error": 0.068, "cells": 128, "mean_from_the_stack_with_no_layer": -0.035}, "r2SCAN": {"vacuum_step_hafnia_less_silica_eV": -1.284, "slab_gap_eV": 3.764, "highest_filled_state_shares": {"O": 0.94, "Si": 0.04, "Hf": 0.0, "Mg": 0.02, "Y": 0.0}, "lowest_empty_state_shares": {"O": 0.4, "Si": 0.0, "Hf": 0.59, "Mg": 0.0, "Y": 0.0}, "threshold_shift_V": -0.571, "largest_force_left_eV_per_angstrom": 0.122, "dopants": {"Mg": {"effective_coordination_number": 3.94, "oxygen_bond_angstrom": 2.007, "share_of_its_oxygens_on_Si": 0.74, "share_of_its_oxygens_on_Hf": 0.37}, "Y": {"effective_coordination_number": 5.54, "oxygen_bond_angstrom": 2.274, "share_of_its_oxygens_on_Si": 0.73, "share_of_its_oxygens_on_Hf": 0.45}}, "Si_O_Si_bridges": 40, "oxygens_on_one_Si": 16, "O_O_bonds": 0}, "structure_from_the_learned_potentials": {"cell_angstrom": [10.5, 10.5, 28.0], "elements": "O O O O O O O O O O Si O O Si O Si O Si Si Si O O Si O Si Si O O O O O O O O O Si Si Si Si O O O O Si Si Si Si O O O O O O Si O Si Si Si O Si Si O O O Si O O O O O O O Hf O O Hf O O O Hf Hf O Hf O Hf Hf Hf Hf O Hf O O Hf O O O Hf Hf Hf O O O O O O O O O O O O Hf Hf O Hf Hf O O O Hf O O Hf O O O O O Hf O O O O O O Hf O O Hf O O O O Hf Mg O O O O Y O O O Mg Mg O Y Mg Mg O Mg", "tags": "00000010100110011001011100111000000101111111001101010010101110101011111111121122221111221121212211222221111222121122121111112121212212212211222211111111111111111", "positions_angstrom": [[5.554, 1.892, 6.147], [6.562, 4.452, 5.639], [10.26, 9.547, 7.584], [0.335, 1.472, 8.703], [4.855, 10.169, 7.512], [3.696, 0.195, 5.171], [9.515, 3.814, 11.546], [0.95, 10.071, 5.258], [8.529, 4.016, 15.532], [6.982, 8.707, 7.612], [5.445, 3.518, 6.441], [2.673, 5.233, 14.302], [4.564, 2.118, 12.052], [2.313, 3.588, 6.075], [0.058, 5.784, 7.85], [3.362, 7.067, 9.238], [10.405, 5.659, 13.108], [0.138, 5.9, 6.236], [1.889, 1.726, 8.307], [1.07, 8.922, 14.368], [4.656, 7.613, 8.417], [1.852, 7.625, 8.857], [6.96, 4.328, 15.075], [7.888, 3.676, 9.549], [2.177, 0.62, 5.631], [10.296, 10.442, 8.913], [7.183, 5.769, 14.416], [2.381, 0.605, 12.229], [7.624, 1.87, 11.446], [8.821, 9.131, 5.554], [3.919, 3.954, 5.983], [5.776, 3.847, 8.031], [0.394, 7.495, 5.886], [2.238, 0.575, 7.239], [6.264, 9.827, 5.371], [5.134, 8.258, 11.246], [7.304, 8.705, 5.999], [2.88, 1.942, 11.545], [1.189, 6.107, 9.015], [6.271, 3.23, 14.093], [8.85, 0.239, 9.751], [6.317, 5.797, 9.876], [0.957, 7.699, 15.492], [2.446, 3.701, 14.051], [7.601, 5.665, 6.081], [6.919, 4.729, 8.835], [5.015, 2.26, 13.705], [0.596, 10.383, 14.876], [7.612, 5.646, 7.704], [3.818, 7.44, 10.76], [9.173, 5.46, 5.635], [9.914, 0.773, 12.354], [2.057, 3.175, 7.622], [10.387, 9.056, 6.042], [0.679, 9.721, 9.997], [5.102, 0.3, 6.027], [7.026, 5.977, 11.334], [5.566, 8.991, 8.377], [2.784, 5.517, 9.043], [8.655, 0.536, 11.338], [8.004, 3.416, 11.145], [7.103, 7.134, 5.544], [6.185, 7.198, 11.963], [1.957, 2.213, 5.209], [9.958, 5.414, 11.61], [1.336, 4.87, 5.725], [5.747, 9.216, 9.992], [8.606, 6.314, 11.258], [2.225, 3.2, 12.465], [0.514, 5.754, 10.433], [2.686, 1.911, 9.86], [7.7, 10.008, 12.166], [4.799, 2.843, 17.47], [1.305, 6.815, 19.134], [8.246, 6.843, 19.179], [1.313, 7.168, 21.297], [8.296, 9.605, 19.032], [8.304, 4.31, 18.336], [8.312, 5.802, 22.773], [10.063, 4.503, 22.401], [4.815, 1.919, 21.3], [4.815, 5.799, 22.769], [9.925, 5.432, 18.762], [8.319, 1.6, 19.02], [1.558, 2.727, 17.205], [8.277, 8.208, 17.533], [6.561, 9.752, 22.399], [6.566, 4.506, 22.4], [1.046, 4.328, 18.387], [6.579, 0.261, 18.708], [6.561, 8.279, 21.007], [6.562, 9.333, 17.193], [1.312, 1.917, 21.301], [3.023, 6.779, 17.119], [1.312, 8.608, 22.822], [8.311, 0.55, 22.776], [4.76, 8.203, 17.462], [10.061, 0.289, 18.731], [10.061, 9.753, 22.4], [3.064, 3.028, 21.015], [10.063, 3.029, 21.013], [8.31, 8.608, 22.819], [4.816, 3.359, 22.826], [10.478, 8.641, 13.191], [2.577, 8.698, 13.902], [4.76, 6.854, 19.089], [3.188, 1.504, 17.141], [4.809, 0.55, 22.772], [10.063, 8.279, 21.01], [3.063, 8.28, 21.01], [4.799, 9.639, 18.952], [8.312, 7.167, 21.294], [3.063, 5.476, 18.622], [10.029, 9.284, 17.289], [4.812, 7.167, 21.295], [3.064, 4.503, 22.402], [1.284, 9.617, 19.034], [1.314, 5.798, 22.77], [1.424, 1.665, 19.111], [6.595, 5.468, 18.61], [6.565, 6.832, 17.15], [5.429, 0.746, 14.028], [1.261, 8.146, 17.551], [3.774, 2.823, 14.562], [8.314, 3.36, 22.826], [8.298, 8.12, 15.342], [10.06, 5.75, 20.814], [6.488, 1.62, 17.132], [8.313, 1.916, 21.301], [4.824, 1.667, 19.161], [1.312, 3.357, 22.829], [3.055, 0.501, 20.815], [1.257, 3.025, 15.058], [3.063, 5.752, 20.815], [10.058, 0.501, 20.816], [3.038, 0.202, 18.734], [4.812, 8.607, 22.823], [6.56, 0.501, 20.815], [8.354, 2.405, 16.803], [4.746, 8.081, 15.357], [1.31, 0.548, 22.774], [6.564, 5.751, 20.812], [6.566, 3.03, 21.012], [3.061, 9.754, 22.4], [2.98, 6.975, 14.99], [9.867, 6.622, 17.183], [4.859, 9.347, 12.339], [4.928, 4.327, 18.871], [6.975, 4.438, 11.899], [8.804, 9.908, 14.129], [2.966, 9.267, 17.214], [6.156, 4.202, 16.526], [8.726, 1.328, 15.164], [0.11, 1.653, 14.157], [0.96, 9.893, 11.807], [10.222, 1.791, 17.255], [9.557, 6.255, 14.909], [6.487, 7.356, 15.148], [4.228, 9.637, 14.117], [3.156, 4.037, 17.158], [5.931, 0.417, 12.027]]}, "structure_after_r2SCAN": {"cell_angstrom": [10.5, 10.5, 28.0], "elements": "O O O O O O O O O O Si O O Si O Si O Si Si Si O O Si O Si Si O O O O O O O O O Si Si Si Si O O O O Si Si Si Si O O O O O O Si O Si Si Si O Si Si O O O Si O O O O O O O Hf O O Hf O O O Hf Hf O Hf O Hf Hf Hf Hf O Hf O O Hf O O O Hf Hf Hf O O O O O O O O O O O O Hf Hf O Hf Hf O O O Hf O O Hf O O O O O Hf O O O O O O Hf O O Hf O O O O Hf Mg O O O O Y O O O Mg Mg O Y Mg Mg O Mg", "tags": "00000010100110011001011100111000000101111111001101010010101110101011111111121122221111221121212211222221111222121122121111112121212212212211222211111111111111111", "positions_angstrom": [[5.554, 1.892, 6.147], [6.562, 4.452, 5.639], [10.26, 9.547, 7.584], [0.335, 1.472, 8.703], [4.855, 10.169, 7.512], [3.696, 0.195, 5.171], [9.504, 3.726, 11.559], [0.95, 10.071, 5.258], [8.23, 4.158, 15.279], [6.982, 8.707, 7.612], [5.445, 3.518, 6.441], [2.661, 5.191, 13.993], [4.562, 2.229, 11.845], [2.313, 3.588, 6.075], [0.058, 5.784, 7.85], [3.357, 7.027, 9.207], [10.49, 5.556, 13.099], [0.138, 5.9, 6.236], [1.889, 1.726, 8.307], [0.566, 8.864, 14.053], [4.656, 7.613, 8.417], [1.84, 7.611, 8.9], [6.68, 4.425, 14.81], [7.958, 3.7, 9.485], [2.177, 0.62, 5.631], [10.296, 10.442, 8.913], [6.804, 5.83, 14.076], [2.586, 0.642, 12.194], [7.584, 1.829, 11.284], [8.821, 9.131, 5.554], [3.919, 3.954, 5.983], [5.776, 3.847, 8.031], [0.394, 7.495, 5.886], [2.238, 0.575, 7.239], [6.264, 9.827, 5.371], [5.118, 8.19, 11.196], [7.304, 8.705, 5.999], [2.927, 1.994, 11.41], [1.182, 6.086, 9.01], [6.111, 3.22, 13.896], [8.798, 0.161, 9.615], [6.361, 5.811, 9.886], [0.75, 7.684, 15.168], [2.291, 3.684, 13.804], [7.601, 5.665, 6.081], [6.919, 4.729, 8.835], [4.886, 2.257, 13.518], [0.222, 10.364, 14.531], [7.612, 5.646, 7.704], [3.837, 7.32, 10.736], [9.173, 5.46, 5.635], [9.847, 0.698, 12.158], [2.057, 3.175, 7.622], [10.387, 9.056, 6.042], [0.708, 9.745, 9.984], [5.102, 0.3, 6.027], [7.021, 5.92, 11.374], [5.566, 8.991, 8.377], [2.77, 5.487, 8.988], [8.57, 0.471, 11.184], [8.007, 3.366, 11.067], [7.103, 7.134, 5.544], [6.187, 7.187, 11.954], [1.957, 2.213, 5.209], [9.992, 5.316, 11.623], [1.336, 4.87, 5.725], [5.715, 9.215, 9.989], [8.609, 6.238, 11.428], [2.144, 3.207, 12.209], [0.48, 5.682, 10.403], [2.719, 1.856, 9.777], [7.546, 9.993, 11.973], [4.364, 2.854, 17.014], [0.843, 6.817, 18.721], [7.793, 6.841, 18.74], [0.862, 7.142, 20.858], [7.842, 9.629, 18.588], [7.884, 4.311, 17.965], [7.861, 5.776, 22.334], [9.612, 4.477, 21.963], [4.364, 1.893, 20.862], [4.364, 5.774, 22.331], [9.477, 5.474, 18.313], [7.881, 1.616, 18.601], [1.137, 2.742, 16.847], [7.774, 8.213, 17.115], [6.11, 9.726, 21.96], [6.114, 4.48, 21.961], [0.596, 4.359, 17.97], [6.109, 0.28, 18.271], [6.11, 8.253, 20.569], [6.08, 9.387, 16.78], [0.861, 1.891, 20.863], [2.615, 6.785, 16.752], [0.86, 8.582, 22.384], [7.859, 0.524, 22.338], [4.312, 8.208, 17.037], [9.605, 0.279, 18.292], [9.609, 9.728, 21.962], [2.612, 3.003, 20.577], [9.612, 3.003, 20.575], [7.858, 8.583, 22.381], [4.365, 3.333, 22.388], [9.744, 8.37, 13.256], [1.933, 8.781, 13.206], [4.331, 6.842, 18.681], [2.754, 1.509, 16.721], [4.358, 0.524, 22.333], [9.612, 8.253, 20.571], [2.611, 8.254, 20.571], [4.345, 9.628, 18.542], [7.861, 7.141, 20.856], [2.632, 5.469, 18.212], [9.568, 9.298, 16.828], [4.36, 7.142, 20.857], [2.613, 4.477, 21.964], [0.82, 9.633, 18.625], [0.862, 5.772, 22.332], [1.004, 1.672, 18.698], [6.123, 5.476, 18.16], [6.061, 6.876, 16.728], [5.223, 0.726, 13.798], [0.827, 8.164, 17.184], [3.61, 2.781, 14.369], [7.862, 3.334, 22.388], [7.698, 8.195, 15.017], [9.609, 5.724, 20.376], [6.076, 1.672, 16.72], [7.862, 1.891, 20.863], [4.374, 1.661, 18.711], [0.861, 3.331, 22.391], [2.604, 0.475, 20.377], [1.034, 3.009, 14.696], [2.612, 5.726, 20.377], [9.607, 0.475, 20.378], [2.606, 0.208, 18.303], [4.361, 8.582, 22.384], [6.109, 0.476, 20.377], [7.937, 2.51, 16.508], [4.185, 8.161, 14.927], [0.858, 0.523, 22.336], [6.113, 5.726, 20.374], [6.114, 3.004, 20.574], [2.61, 9.729, 21.962], [2.583, 6.964, 14.594], [9.416, 6.68, 16.728], [4.781, 9.25, 12.292], [4.483, 4.313, 18.448], [6.944, 4.348, 11.81], [8.378, 9.985, 14.023], [2.507, 9.289, 16.809], [5.807, 4.284, 16.216], [8.37, 1.497, 14.812], [-0.273, 1.719, 13.914], [1.105, 10.013, 11.743], [9.804, 1.814, 16.867], [9.142, 6.47, 14.463], [5.94, 7.481, 14.503], [3.608, 9.837, 13.659], [2.718, 4.046, 16.757], [5.786, 0.372, 11.851]]}, "run_times": ["melt and quench of 2 cells with the learned potential PET-MAD, 64 runs (161 atoms): 2,203 to 5,291 s each on 4 vCPUs (AMD EPYC, Intel Xeon).", "r²SCAN relaxation, 128 runs (161 atoms): 107 to 1,640 s each on 16 vCPUs (AMD EPYC, Intel Xeon).", "HSE06 single point, 4 runs (161 atoms): 355 to 599 s each on 16 vCPUs (AMD EPYC)."]}